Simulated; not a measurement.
{"material": "Fe(110) on Sr-ended SrMoO₃(001) (cubic perovskite structure)", "family": "metal films on metallic oxides", "design": {"metal": "Fe(110)", "substrate": "SrMoO3(001):Sr"}, "interface": "Fe(110) on Sr-ended SrMoO₃(001) (cubic perovskite structure)", "metal_structure": "bcc", "model": "A clean film on a clean face, at 0 K. It is strained to a common cell with at least six of its atoms to a layer, and never to a smaller one or a multiple of that, even where the two lattices match, so it usually meets the face at many different sites. The work of adhesion is the work to part them, or twice the metal's surface energy if that is less. The contact angle follows from it by the Young–Dupré equation.", "method": "r²SCAN+rVV10 with PAW at 450 eV, in the DFT code. The learned potential PET-MAD searched for the face's reconstruction and the film's placing, and DFT relaxed the lowest that it found, with the ceramic's lower half held and the film's outer layers rigid. There is no dipole correction. Each material's crystal and surface energy, and an insulator's band edges, were calculated once beforehand, and aren't among this design's timed runs.", "check_against_measurements": {"summary": "No measurement of wetting was found for these crystals, so the values are unchecked. On insulating oxides and halides, the same method's changes were 0.73 J/m² off, against 0.84 for predicting none.", "properties": {}}, "known_limit": "There is no Hubbard U, and no spin unless the metal is a magnet, so the oxide's metal ions at the cut face may be poorly described.", "warnings": ["This face's ending names its highest atoms, or an ionic crystal's highest cation, which needn't make up its whole outer plane.", "PET-MAD has no spin and distorts iron films, so this placing is little better than random. A defect left in the film can lower the work by about 0.25 J/m².", "The pair was screened for reactions by a potential with no spin, which can miss this metal's."], "caution": "Some of these results are doubtful; see the notes after them.", "work_of_adhesion_J_per_m2": 1.35, "work_to_part_J_per_m2": 1.35, "work_to_part_before_sides_relax_J_per_m2": 2.02, "work_to_part_by_PET_MAD_J_per_m2": 1.26, "given_back_as_sides_relax_J_per_m2": {"film": 0.55, "ceramic": 0.12}, "contact_angle_degrees": 122, "metal_surface_energy_J_per_m2": 2.84, "ceramic_surface_energy_mean_of_both_faces_J_per_m2": 1.56, "first_layer_above_highest_ceramic_atom_angstrom": 2.3, "first_layer_to_nearest_ceramic_atom": {"Fe–Sr": {"least_angstrom": 2.99, "mean_angstrom": 3.17, "film_atoms": 8, "film_atoms_near_the_least": 8, "near_means_within_angstrom": 0.35}, "Fe–O": {"least_angstrom": 1.95, "mean_angstrom": 2.85, "film_atoms": 8, "film_atoms_near_the_least": 3, "near_means_within_angstrom": 0.35}, "Fe–Mo": {"least_angstrom": 3.99, "mean_angstrom": 4.67, "film_atoms": 8, "film_atoms_near_the_least": 3, "near_means_within_angstrom": 0.35}}, "in_the_top_angstrom_of_a_cell_of_the_bare_face": "1 O and 1 Sr", "area_angstrom2": 47.1, "film_principal_strains": [0.0406, -0.0189], "angle_as_laid_between_film_shortest_in_plane_bond_and_face_shortest_repeat_degrees": 11.3, "k_mesh": [5, 3, 1], "crystals": ["SrMoO₃ is indexed in Pm-3m, with a = 3.961 Å, as DFT relaxed it. It started from the Materials Project's entry mp-18747, which PET-MAD relaxed first."], "structure_relaxed_by_PET_MAD": {"cell_angstrom": [[3.961, 3.961, 0.0], [-7.922, 3.961, 0.0], [0.0, 0.0, 28.75]], "elements": ["Sr", "Sr", "Sr", "O", "O", "O", "Mo", "Mo", "Mo", "O", "O", "O", "O", "O", "O", "Sr", "Sr", "Sr", "O", "O", "O", "Mo", "Mo", "Mo", "O", "O", "O", "O", "O", "O", "Sr", "Sr", "Sr", "O", "O", "O", "Mo", "Mo", "Mo", "O", "O", "O", "O", "O", "O", "Fe", "Fe", "Fe", "Fe", "Fe", "Fe", "Fe", "Fe", "Fe", "Fe", "Fe", "Fe", "Fe", "Fe", "Fe", "Fe", "Fe", "Fe", "Fe", "Fe", "Fe", "Fe", "Fe", "Fe", "Fe", "Fe", "Fe", "Fe", "Fe", "Fe", "Fe", "Fe"], "positions_angstrom": [[-1.972, 2.005, 15.11], [-1.883, 5.89, 15.143], [-6.016, 5.983, 15.177], [-3.899, 3.697, 15.413], [3.685, 4.05, 15.393], [0.185, 4.119, 15.37], [-3.962, 3.952, 13.446], [-3.981, 7.918, 13.447], [0.022, 3.975, 13.369], [-1.969, 3.977, 13.385], [-5.954, 3.954, 13.493], [1.984, 3.958, 13.251], [0.015, 5.946, 13.257], [-3.971, 5.929, 13.503], [0.008, 1.988, 13.375], [-1.98, 1.983, 11.356], [-1.995, 5.945, 11.369], [1.981, 1.964, 11.37], [-3.984, 4.027, 11.431], [0.062, -0.027, 11.43], [-0.031, 3.934, 11.394], [-3.961, 3.961, 9.437], [0.0, 0.0, 9.437], [-0.0, 3.961, 9.437], [-1.98, 3.961, 9.437], [-5.941, 3.961, 9.437], [1.98, 3.961, 9.437], [-3.961, 1.98, 9.437], [-3.961, 5.941, 9.437], [-0.0, 1.98, 9.437], [-1.98, 1.98, 7.331], [-1.98, 5.941, 7.331], [-5.941, 5.941, 7.331], [-3.96, 3.96, 7.475], [-3.96, 7.921, 7.475], [0.001, 3.96, 7.475], [-3.96, 3.961, 5.55], [-7.921, 3.961, 5.55], [0.0, 3.961, 5.55], [-1.98, 3.96, 5.5], [-5.941, 3.96, 5.5], [1.981, 3.96, 5.5], [0.0, 5.941, 5.501], [-3.961, 5.941, 5.501], [0.0, 1.98, 5.501], [-4.503, 8.058, 17.285], [-2.298, 7.401, 17.818], [-2.746, 9.904, 17.937], [0.368, 4.343, 17.316], [0.147, 7.387, 17.338], [-4.074, 5.742, 17.654], [2.755, 6.478, 17.856], [-1.858, 4.855, 17.842], [-5.239, 6.784, 19.374], [-2.95, 6.068, 19.506], [-3.58, 8.532, 19.435], [0.113, 3.353, 19.456], [-0.336, 5.819, 19.27], [-0.858, 8.267, 19.37], [1.897, 4.987, 19.276], [1.405, 7.498, 19.436], [-4.92, 8.16, 21.232], [-2.444, 7.665, 21.232], [-2.939, 10.14, 21.232], [0.527, 4.694, 21.232], [0.032, 7.17, 21.232], [-4.424, 5.684, 21.232], [2.507, 6.675, 21.232], [-1.949, 5.189, 21.232], [-5.91, 7.17, 23.25], [-3.434, 6.675, 23.25], [-3.929, 9.15, 23.25], [-0.464, 3.704, 23.25], [-0.959, 6.18, 23.25], [-1.454, 8.655, 23.25], [1.517, 5.684, 23.25], [1.022, 8.16, 23.25]]}, "structure_relaxed_by_DFT": {"cell_angstrom": [[3.961, 3.961, 0.0], [-7.922, 3.961, 0.0], [0.0, 0.0, 28.75]], "elements": ["Sr", "Sr", "Sr", "O", "O", "O", "Mo", "Mo", "Mo", "O", "O", "O", "O", "O", "O", "Sr", "Sr", "Sr", "O", "O", "O", "Mo", "Mo", "Mo", "O", "O", "O", "O", "O", "O", "Sr", "Sr", "Sr", "O", "O", "O", "Mo", "Mo", "Mo", "O", "O", "O", "O", "O", "O", "Fe", "Fe", "Fe", "Fe", "Fe", "Fe", "Fe", "Fe", "Fe", "Fe", "Fe", "Fe", "Fe", "Fe", "Fe", "Fe", "Fe", "Fe", "Fe", "Fe", "Fe", "Fe", "Fe", "Fe", "Fe", "Fe", "Fe", "Fe", "Fe", "Fe", "Fe", "Fe"], "positions_angstrom": [[-1.952, 2.027, 15.08], [-1.96, 5.89, 15.213], [-5.984, 5.933, 15.222], [-3.932, 3.68, 15.519], [3.68, 4.014, 15.47], [0.207, 4.136, 15.43], [-3.975, 3.947, 13.44], [-3.974, 7.907, 13.453], [0.019, 3.986, 13.394], [-1.97, 3.988, 13.415], [-5.966, 3.927, 13.507], [1.989, 3.975, 13.231], [0.01, 5.939, 13.273], [-3.997, 5.94, 13.507], [0.029, 1.985, 13.406], [-1.981, 1.994, 11.369], [-1.989, 5.942, 11.389], [1.986, 1.966, 11.393], [-3.981, 4.023, 11.41], [0.069, -0.024, 11.42], [-0.045, 3.926, 11.392], [-3.961, 3.961, 9.437], [0.0, 0.0, 9.437], [0.0, 3.961, 9.437], [-1.98, 3.961, 9.437], [-5.941, 3.961, 9.437], [1.98, 3.961, 9.437], [-3.961, 1.98, 9.437], [-3.961, 5.941, 9.437], [0.0, 1.98, 9.437], [-1.98, 1.98, 7.331], [-1.98, 5.941, 7.331], [-5.941, 5.941, 7.331], [-3.96, 3.96, 7.475], [-3.96, 7.921, 7.475], [0.001, 3.96, 7.475], [-3.96, 3.961, 5.55], [-7.921, 3.961, 5.55], [0.0, 3.961, 5.55], [-1.98, 3.96, 5.5], [-5.941, 3.96, 5.5], [1.981, 3.96, 5.5], [0.0, 5.941, 5.501], [-3.961, 5.941, 5.501], [0.0, 1.98, 5.501], [-4.584, 8.056, 17.39], [-2.26, 7.53, 18.08], [-2.802, 10.021, 18.102], [0.496, 4.418, 17.356], [0.164, 7.24, 17.437], [-4.269, 5.634, 18.067], [2.617, 6.518, 18.035], [-1.807, 5.039, 18.086], [-5.618, 6.961, 19.934], [-3.161, 6.428, 20.004], [-3.754, 8.889, 19.922], [-0.199, 3.509, 19.897], [-0.682, 6.006, 19.896], [-1.211, 8.451, 19.988], [1.703, 5.383, 19.861], [1.235, 7.867, 19.924], [-4.643, 7.888, 21.96], [-2.168, 7.393, 21.96], [-2.663, 9.868, 21.96], [0.803, 4.422, 21.96], [0.308, 6.898, 21.96], [-4.148, 5.412, 21.96], [2.784, 6.402, 21.96], [-1.672, 4.917, 21.96], [-5.634, 6.898, 23.979], [-3.158, 6.403, 23.979], [-3.653, 8.878, 23.979], [-0.187, 3.432, 23.979], [-0.682, 5.907, 23.979], [-1.177, 8.383, 23.979], [1.793, 5.412, 23.979], [1.298, 7.888, 23.979]]}, "notes_on_the_results": {"warnings": ["Some of the ceramic's atoms have moments in the joined cell, so its bare slab was relaxed with spin too, from those moments. That lowered it by 0.21 J/m², with moments that ended at up to 0.97 μB. The work to part allows for this, though only roughly, since the two cells' moments needn't be arranged alike. The ceramic's surface energy doesn't."]}, "run_times": ["search of a film's placings with PET-MAD (77 atoms): 105 s on 16 vCPUs (AMD EPYC).", "r²SCAN+rVV10 relaxation of a slab, 7 runs (32 to 77 atoms): 62 to 3,005 s each on 16 vCPUs (AMD EPYC)."]}